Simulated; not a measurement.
{"formula": "Ag2SnTe2", "space_group": "Pm", "property": "orbital make-up of the electronic states", "method": {"name": "r²SCAN+rVV10, with Löwdin's projections of the states", "program": "our DFT code", "known_error": "In our tests on 61 crystals, our DFT code and VASP agreed within 0.05 eV on a centre and 1 point on a share nine times in ten, but another choice of orbitals often changes a share by 10 to 60% of itself, and typically moves a centre by 0.1 eV, or by 0.3 for an early metal's d and 0.7 for a metal's p."}, "notes": ["Our DFT code projects the states on free atoms' orbitals, made orthogonal by Löwdin's method, and our own script averages over energy, so counts and shares are approximate.", "A shell's centre is the mean energy of the middle 80% of its filled states, over all its element's atoms, and its marks are the means around their 10% and 90% points. Its count includes its share of the bonds, so a formally empty shell has one too.", "Energies are from the valence-band top, and states are counted down to −12 eV, or −17 for Sn 5s, Sn 5p, Te 5s and Te 5p. A shell may have gaps between its marks, so its centre is a mean and needn't be a level. Weight in a distant band can pull a mark far out, and the centre too.", "The shares of the highest filled and the lowest empty state are means over any states that are degenerate with them. Those within 0.3 eV can differ, since a flatter band nearby can outweigh that state.", "The rest of the states lies in shells that aren't named, such as most elements' outer s, or in no orbital, as between the atoms. Most metals' empty p shells aren't projected on, so their neighbours' counts and shares take in part of that weight.", "These states are calculated without spin–orbit coupling, which would split Sn 5p and Te 5p, and could mix or swap the make-up of the band edges.", "The remaining notes are on the crystal's structure and ground state.", "The ground state's two gaps alone don't show whether spin–orbit coupling has inverted the bands.", "r²SCAN+rVV10 puts Cu's and Ag's filled d levels too high, so such a compound's gap is typically 0.6 to 1.1 eV too narrow, and can close.", "With spin–orbit coupling a gap in r²SCAN+rVV10 is usually too narrow, unless the bands are inverted, so it needn't be nearer the real one than the gap without."], "structure": {"cell": {"a": 4.322, "b": 4.471, "c": 7.484, "beta": 106.1}, "sites": [["Ag", "1a", 0, 0, 0], ["Ag", "1b", 0.4829, 0.5, 0.9657], ["Sn", "1a", 0.7437, 0, 0.4204], ["Te", "1a", 0.3459, 0, 0.7318], ["Te", "1b", 0.081, 0.5, 0.2558]], "relaxed_in": "r²SCAN+rVV10", "starting_structure": "a calculated one from the Alexandria database"}, "values": {"filled_shells": {"Ag 4d": {"electrons_per_atom": 9.9, "centre_eV": -4.46, "lower_mark_eV": -5.3, "upper_mark_eV": -3.1}, "Sn 5s": {"electrons_per_atom": 1.9, "centre_eV": -6.39, "lower_mark_eV": -9.1, "upper_mark_eV": -1.5}, "Sn 5p": {"electrons_per_atom": 1.9, "centre_eV": null, "lower_mark_eV": null, "upper_mark_eV": -1.2}, "Te 5s": {"electrons_per_atom": 1.8, "centre_eV": -11.51, "lower_mark_eV": -12.2, "upper_mark_eV": -7.0}, "Te 5p": {"electrons_per_atom": 4.6, "centre_eV": -2.92, "lower_mark_eV": -5.9, "upper_mark_eV": -0.7}}, "shares_within_0.3_eV_of_the_valence_band_top_percent": {"Te 5p": 70, "Ag 4d": 12, "Sn 5s": 7, "Sn 5p": 6, "Te 5s": 1, "the rest": 3}, "shares_within_0.3_eV_of_the_conduction_band_bottom_percent": {"Sn 5p": 55, "Te 5p": 14, "Ag 4d": 4, "Te 5s": 3, "Sn 5s": 1, "the rest": 22}, "shares_of_the_highest_filled_state_percent": {"Te 5p": 67, "Sn 5s": 11, "Ag 4d": 11, "Sn 5p": 7, "Te 5s": 1, "the rest": 3}, "shares_of_the_lowest_empty_state_percent": {"Sn 5p": 41, "Te 5s": 17, "Te 5p": 14, "Ag 4d": 4, "Sn 5s": 1, "the rest": 23}}, "ground_state": {"method": "r²SCAN+rVV10", "program": "our DFT code", "energy_above_hull_meV_per_atom": 91, "magnetic_order": "none"}, "notes_on_the_results": {"notes": ["Part of Sn 5p lies far down, among the s bands, which pull its lower mark down to −10.2 eV, and can pull its centre too, which comes out at −3.77 eV, so neither is given as a value."]}, "run_times": {"this_property": ["Our DFT code, r²SCAN+rVV10 single point with density of states (5 atoms, 196 k-points, 1,456-point k-mesh for the density of states): 31 s on 16 vCPUs (AMD EPYC)."]}}